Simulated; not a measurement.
{"material": "NiAl(110) on B-ended YB₂(0001) (aluminium diboride structure)", "family": "metal films on borides", "design": {"metal": "NiAl(110)", "substrate": "YB2(0001):B"}, "interface": "NiAl(110) on B-ended YB₂(0001) (aluminium diboride structure)", "metal_structure": "caesium chloride", "model": "A clean film on a clean face, at 0 K. It is strained to a common cell with at least six of its atoms to a layer, and never to a smaller one or a multiple of that, even where the two lattices match, so it usually meets the face at many different sites. The work of adhesion is the work to part them, or twice the metal's surface energy if that is less. The contact angle follows from it by the Young–Dupré equation.", "method": "r²SCAN+rVV10 with PAW at 450 eV, in the DFT code. The learned potential PET-MAD searched for the face's reconstruction and the film's placing, and DFT relaxed the lowest that it found, with the ceramic's lower half held and the film's outer layers rigid. There is no dipole correction. Each material's crystal and surface energy, and an insulator's band edges, were calculated once beforehand, and aren't among this design's timed runs.", "check_against_measurements": {"summary": "The work of adhesion was compared with published wetting, mostly read at second hand (Samsonov 1973, Passerone 2006 and 2007, and others). Nearly all is of liquid drops, whose works were divided by 0.78, the median ratio of the liquids' measured tensions to the calculated surface energies. On 18 pairs, changes were 1.21 J/m² off, against 1.36 for predicting none. All 18 were calculated to wet fully, though 13 were measured at over 90°, perhaps on oxidised faces. Each value is then twice the metal's surface energy, whatever the substrate. With one disputed pair, Cu on TiB₂, the method is no better than predicting no change. The height is unchecked. Those pairs are all on TiB₂, ZrB₂ and HfB₂, so the other borides are unchecked, as are films of Sb, Bi and compounds.", "properties": {"work of adhesion": {"bar": "missed, with an error in a change of 1.21 J/m² where at most 0.45 was allowed, and 55% of signs right where 80% were needed", "least_change_taken_as_resolved": "1.3 J/m²"}}}, "warnings": ["This face's ending names its highest atoms, or an ionic crystal's highest cation, which needn't make up its whole outer plane.", "The film is perfectly ordered, and none of its elements is let gather at a face. Its contact angle is only formal."], "work_of_adhesion_J_per_m2": 4.0, "work_to_part_J_per_m2": 4.4, "work_to_part_before_sides_relax_J_per_m2": 4.71, "work_to_part_by_PET_MAD_J_per_m2": 4.07, "given_back_as_sides_relax_J_per_m2": {"film": 0.11, "ceramic": 0.2}, "contact_angle_degrees": 0, "metal_surface_energy_J_per_m2": 2.0, "ceramic_surface_energy_mean_of_both_faces_J_per_m2": 3.16, "first_layer_above_highest_ceramic_atom_angstrom": 1.78, "first_layer_to_nearest_ceramic_atom": {"Al–B": {"least_angstrom": 2.21, "mean_angstrom": 2.24, "film_atoms": 4, "film_atoms_near_the_least": 4, "near_means_within_angstrom": 0.35}, "Al–Y": {"least_angstrom": 3.58, "mean_angstrom": 3.76, "film_atoms": 4, "film_atoms_near_the_least": 4, "near_means_within_angstrom": 0.35}, "Ni–B": {"least_angstrom": 2.01, "mean_angstrom": 2.07, "film_atoms": 4, "film_atoms_near_the_least": 4, "near_means_within_angstrom": 0.35}, "Ni–Y": {"least_angstrom": 4.02, "mean_angstrom": 4.09, "film_atoms": 4, "film_atoms_near_the_least": 4, "near_means_within_angstrom": 0.35}}, "in_the_top_angstrom_of_a_cell_of_the_bare_face": "2 B", "area_angstrom2": 47.0, "film_principal_strains": [0.0192, -0.0014], "angle_as_laid_between_film_shortest_in_plane_bond_and_face_shortest_repeat_degrees": 25.3, "k_mesh": [5, 3, 1], "crystals": ["YB₂ is indexed in P6/mmm, with a = 3.294 Å, c = 3.857 Å, as DFT relaxed it. It started from the Crystallography Open Database's entry 1510853, which PET-MAD relaxed first.", "NiAl is indexed in Pm-3m, with a = 2.857 Å, as DFT relaxed it. It started from the Crystallography Open Database's entry 9008802, which PET-MAD relaxed first."], "structure_relaxed_by_PET_MAD": {"cell_angstrom": [[4.942, -2.853, 0.0], [1.647, 8.559, 0.0], [0.0, 0.0, 28.512]], "elements": ["B", "B", "B", "B", "B", "B", "B", "B", "B", "B", "Y", "Y", "Y", "Y", "Y", "B", "B", "B", "B", "B", "B", "B", "B", "B", "B", "Y", "Y", "Y", "Y", "Y", "B", "B", "B", "B", "B", "B", "B", "B", "B", "B", "Y", "Y", "Y", "Y", "Y", "Al", "Al", "Al", "Al", "Ni", "Ni", "Ni", "Ni", "Al", "Al", "Al", "Al", "Ni", "Ni", "Ni", "Ni", "Al", "Al", "Al", "Al", "Ni", "Ni", "Ni", "Ni", "Al", "Al", "Al", "Al", "Ni", "Ni", "Ni", "Ni"], "positions_angstrom": [[4.965, 0.934, 15.185], [4.934, 6.664, 14.964], [1.623, 0.855, 15.113], [3.322, 3.798, 15.184], [1.722, 6.732, 15.114], [1.633, 4.771, 15.183], [4.876, -1.026, 15.112], [3.276, 1.912, 15.184], [4.976, 4.855, 15.112], [1.665, -0.958, 14.967], [3.275, 5.67, 13.215], [1.643, 2.843, 13.228], [4.95, 2.864, 13.228], [0.003, 0.0, 13.128], [3.317, 0.037, 13.215], [4.951, 0.954, 11.266], [3.288, -1.898, 11.262], [1.657, 0.955, 11.26], [3.297, 3.795, 11.266], [1.649, 6.648, 11.26], [1.643, 4.751, 11.266], [4.945, -0.943, 11.26], [3.297, 1.91, 11.266], [4.938, 4.75, 11.261], [1.659, -0.957, 11.26], [3.294, 5.706, 9.332], [1.647, 2.853, 9.332], [4.942, 2.853, 9.332], [0.0, 0.0, 9.332], [3.294, 0.0, 9.332], [4.941, 0.951, 7.378], [3.294, -1.902, 7.378], [1.647, 0.951, 7.378], [3.294, 3.804, 7.378], [1.647, 6.657, 7.378], [1.647, 4.755, 7.377], [4.941, -0.951, 7.377], [3.294, 1.902, 7.377], [4.941, 4.755, 7.377], [3.294, 7.608, 7.377], [3.294, 5.706, 5.5], [1.647, 2.853, 5.5], [4.941, 2.853, 5.5], [6.588, 5.706, 5.5], [3.294, 0.0, 5.5], [6.008, -1.007, 17.001], [8.052, 2.531, 16.778], [8.424, -2.528, 16.777], [5.527, 3.865, 17.002], [3.717, -2.142, 16.921], [5.768, 1.429, 17.09], [6.171, -3.56, 16.922], [8.239, 0.002, 17.09], [4.943, -2.853, 18.977], [7.001, 0.711, 19.029], [7.414, -4.28, 18.944], [4.532, 2.14, 19.029], [4.706, -0.351, 18.933], [6.828, 3.2, 18.934], [7.232, -1.807, 18.933], [9.246, 1.804, 18.934], [5.974, -1.071, 20.992], [8.033, 2.495, 20.992], [8.445, -2.498, 20.992], [5.562, 3.922, 20.992], [3.709, -2.141, 20.992], [5.768, 1.425, 20.992], [6.18, -3.568, 20.992], [8.239, -0.001, 20.992], [4.945, -2.854, 23.012], [7.004, 0.712, 23.012], [7.416, -4.281, 23.012], [4.533, 2.139, 23.012], [4.739, -0.358, 23.012], [6.798, 3.209, 23.012], [7.21, -1.784, 23.012], [9.269, 1.782, 23.012]]}, "structure_relaxed_by_DFT": {"cell_angstrom": [[4.942, -2.853, 0.0], [1.647, 8.559, 0.0], [0.0, 0.0, 28.512]], "elements": ["B", "B", "B", "B", "B", "B", "B", "B", "B", "B", "Y", "Y", "Y", "Y", "Y", "B", "B", "B", "B", "B", "B", "B", "B", "B", "B", "Y", "Y", "Y", "Y", "Y", "B", "B", "B", "B", "B", "B", "B", "B", "B", "B", "Y", "Y", "Y", "Y", "Y", "Al", "Al", "Al", "Al", "Ni", "Ni", "Ni", "Ni", "Al", "Al", "Al", "Al", "Ni", "Ni", "Ni", "Ni", "Al", "Al", "Al", "Al", "Ni", "Ni", "Ni", "Ni", "Al", "Al", "Al", "Al", "Ni", "Ni", "Ni", "Ni"], "positions_angstrom": [[4.956, 0.937, 15.125], [4.923, 6.667, 14.941], [1.635, 0.854, 15.068], [3.313, 3.798, 15.124], [1.724, 6.714, 15.068], [1.631, 4.769, 15.125], [4.863, -1.01, 15.069], [3.273, 1.907, 15.124], [4.951, 4.85, 15.068], [1.663, -0.961, 14.938], [3.277, 5.678, 13.178], [1.639, 2.84, 13.214], [4.948, 2.865, 13.214], [-0.001, -0.001, 13.107], [3.31, 0.027, 13.178], [4.946, 0.955, 11.264], [3.288, -1.899, 11.258], [1.654, 0.958, 11.248], [3.292, 3.798, 11.264], [1.644, 6.647, 11.248], [1.641, 4.75, 11.264], [4.943, -0.941, 11.248], [3.294, 1.908, 11.265], [4.933, 4.747, 11.248], [1.652, -0.955, 11.259], [3.294, 5.706, 9.332], [1.647, 2.853, 9.332], [4.942, 2.853, 9.332], [0.0, 0.0, 9.332], [3.294, 0.0, 9.332], [4.941, 0.951, 7.378], [3.294, -1.902, 7.378], [1.647, 0.951, 7.378], [3.294, 3.804, 7.378], [1.647, 6.657, 7.378], [1.647, 4.755, 7.377], [4.941, -0.951, 7.377], [3.294, 1.902, 7.377], [4.941, 4.755, 7.377], [3.294, 7.608, 7.377], [3.294, 5.706, 5.5], [1.647, 2.853, 5.5], [4.941, 2.853, 5.5], [6.588, 5.706, 5.5], [3.294, 0.0, 5.5], [6.004, -1.017, 16.968], [8.049, 2.526, 16.745], [8.426, -2.528, 16.746], [5.53, 3.868, 16.968], [3.734, -2.155, 16.879], [5.766, 1.426, 17.038], [6.153, -3.553, 16.878], [8.238, -0.001, 17.036], [4.944, -2.854, 18.92], [6.999, 0.706, 18.965], [7.414, -4.28, 18.877], [4.535, 2.146, 18.965], [4.702, -0.344, 18.883], [6.832, 3.195, 18.883], [7.239, -1.807, 18.883], [9.238, 1.806, 18.883], [5.974, -1.07, 20.923], [8.033, 2.497, 20.923], [8.445, -2.496, 20.923], [5.562, 3.923, 20.923], [3.709, -2.14, 20.923], [5.768, 1.427, 20.923], [6.18, -3.566, 20.923], [8.239, 0.0, 20.923], [4.944, -2.853, 22.944], [7.003, 0.713, 22.944], [7.415, -4.28, 22.944], [4.532, 2.14, 22.944], [4.738, -0.356, 22.944], [6.798, 3.21, 22.944], [7.209, -1.783, 22.944], [9.268, 1.783, 22.944]]}, "work_of_adhesion_is_capped": "The calculated work to part is larger than the metal's own work of cohesion, so the work of adhesion is the latter. The work to part is the interface's, and a margin of under about 0.1 J/m² doesn't settle which would break first.", "run_times": ["search of a film's placings with PET-MAD (77 atoms): 64 s on 16 vCPUs (Intel Xeon).", "r²SCAN+rVV10 relaxation of a slab, 5 runs (32 to 77 atoms): 37 to 196 s each on 16 vCPUs (AMD EPYC, Intel Xeon)."]}